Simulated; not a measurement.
{"material": "amorphous SiO₂/largely crystalline HfO₂ with an oxide layer of 75% Ta and 25% Dy", "family": "dipole layers between amorphous silica and largely crystalline hafnia", "design": {"dopant": "Dy", "codopant": "Ta", "share": 75}, "added_cations_1e14_per_cm2": {"Dy": 1.81, "Ta": 5.44}, "method": "Learned potentials made this structure. NEP89 quenched the two films, and PET-MAD relaxed them, and then, with every mass set to 25 u, melted the middle of the stack at 5000 K, held it at 3200 K for 4.5 ps, cooled it to 1400 K in 9 ps and then to 100 K, and relaxed it. r²SCAN in our DFT code at 500 eV (PAW, Γ point, dipole correction) then relaxed it for up to 12 steps, towards 0.12 eV/Å. Atoms tagged 0 stayed where the potentials put them, and those tagged 2 moved as one body. The undoped stacks' and crystalline oxides' values were calculated beforehand in our DFT code, with the same PAW files. A threshold shift is the vacuum step of a blank, which is the same stack with a layer of HfO₂, less this stack's. The learned potential is poor for open 4f shells, so it melted Y in place of Dy, and only the DFT relaxation tells the two apart. There Dy is trivalent, with its 4f electrons held in the core, so their levels are left out of the gap.", "check_against_measurements": "This method missed its check: for six elements, differences between mean shifts were 0.32 V off, where 0.25 was allowed and predicting no change gives 0.44. That supports a large change's direction, and not its size. The other quantities are unchecked. Measured with Dy alone, in other stacks: about −0.25 V from a 1 nm cap, of which an unknown share reached the interface (Van Elshocht et al., Journal of Vacuum Science and Technology B 27, 209, 2009).", "limits": "There is no silicon channel, gate metal or fixed charge, and the layer was put at the interface by hand. The potentials have no explicit long-range electrostatics. PET-MAD's energies favour large dipoles more than r²SCAN's do, so it probably exaggerates differences between layers. The slab's free faces can set its gap. The melt's height is fixed by an assumed volume for each oxide, which the added thickness mostly repeats.", "note": "This is one small glass. Its step scatters from glass to glass by 0.6 to 1.2 V, depending on the layer, so only the mean of many is a prediction. A state's shares are as our DFT code divides it among the atoms, and another division would give other shares.", "caution": "Some of these results are doubtful; see the notes after them.", "zero_of_the_shifts": "The blank only adds HfO₂ to HfO₂, which should shift nothing, yet its vacuum step lies 0.26 ± 0.05 V from that of the stack with no layer, for an unknown cause. So the zero of these shifts is unsure by about that much, and those from the blank were mostly more negative than the measured ones. This layer's mean shift is negative from the blank and positive from the stack with no layer, so the calculation doesn't show which way it moves a threshold.", "threshold_shift_of_all_cells_V": {"mean": -0.129, "standard_error": 0.079, "cells": 127, "mean_from_the_stack_with_no_layer": 0.136}, "r2SCAN": {"vacuum_step_hafnia_less_silica_eV": -0.894, "slab_gap_eV": 3.992, "highest_filled_state_shares": {"Si": 0.0, "O": 0.95, "Hf": 0.05, "Ta": 0.0, "Dy": 0.0}, "lowest_empty_state_shares": {"Si": 0.01, "O": 0.35, "Hf": 0.16, "Ta": 0.46, "Dy": 0.02}, "threshold_shift_V": -0.479, "largest_force_left_eV_per_angstrom": 0.098, "dopants": {"Dy": {"effective_coordination_number": 6.24, "oxygen_bond_angstrom": 2.284, "share_of_its_oxygens_on_Si": 0.18, "share_of_its_oxygens_on_Hf": 0.45}, "Ta": {"effective_coordination_number": 4.51, "oxygen_bond_angstrom": 1.914, "share_of_its_oxygens_on_Si": 0.34, "share_of_its_oxygens_on_Hf": 0.52}}, "Si_O_Si_bridges": 42, "oxygens_on_one_Si": 12, "O_O_bonds": 0}, "structure_from_the_learned_potentials": {"cell_angstrom": [10.5, 10.5, 30.0], "elements": "Si Si Si O Si O Si O O O O Si Si Si Si O O Si O Si Si O O Si O Si O O Si O O Si O Si O Si Si O Si Si Si O O O O O O O O Si O O O O Si O O O O O O O O O O O O O O O O O O Hf Hf O O O O O O O O O Hf O O O O O O O O Hf O O O Hf O Hf O O Hf O Hf Hf Hf O O O Hf O O Hf Hf O O Hf O O Hf Hf O O O Hf Hf O O Hf Hf O Hf O O O O Hf Hf O O Hf O O O O O O O O O Ta O Ta O Dy O O O Ta Ta Dy Ta O O O O O O Ta", "tags": "10111100011101110101110110100110100001000111000001010100100100000101011121111211211122212221211122121122112222222211222211212111121121211212122111111111111111111111111111", "positions_angstrom": [[4.242, 4.598, 12.393], [4.583, 10.281, 6.395], [4.46, 7.069, 10.854], [8.232, 7.745, 15.467], [9.635, 8.26, 14.854], [8.257, 3.765, 10.355], [7.96, 3.932, 8.781], [3.571, 0.845, 5.637], [2.392, 4.998, 7.899], [1.554, 2.121, 11.941], [5.777, 6.867, 9.933], [8.676, 8.815, 12.047], [2.43, 1.911, 6.154], [2.809, 1.147, 11.624], [5.31, 2.525, 10.76], [2.862, 0.692, 10.069], [4.439, 0.126, 7.998], [1.299, 3.697, 12.235], [9.932, 1.533, 7.654], [9.139, 4.788, 11.253], [8.173, 1.282, 11.423], [4.551, 6.195, 12.256], [4.771, 2.489, 9.176], [3.094, 10.396, 14.303], [5.32, 4.051, 11.288], [3.667, 1.329, 8.8], [3.19, 6.63, 9.973], [2.744, 3.464, 5.726], [8.448, 7.494, 6.952], [7.402, 4.265, 17.424], [2.767, 10.469, 12.722], [3.612, 7.319, 6.682], [0.78, 3.945, 13.784], [7.721, 10.218, 6.214], [0.664, 5.128, 6.033], [2.115, 6.365, 8.731], [6.062, 6.389, 8.421], [8.819, 2.166, 12.622], [2.249, 4.91, 6.274], [8.604, 1.15, 8.507], [9.87, 1.815, 6.05], [2.698, 4.443, 11.939], [9.589, 8.514, 10.739], [8.892, 6.15, 10.408], [9.361, 3.34, 5.712], [0.924, 1.578, 5.585], [7.606, 2.42, 8.322], [9.434, 7.773, 8.23], [8.337, 8.736, 5.912], [9.806, 7.275, 9.708], [4.711, 6.505, 7.56], [4.234, 1.879, 11.798], [7.852, 10.403, 7.826], [8.072, 10.284, 11.997], [9.651, 4.77, 6.456], [9.295, 4.494, 8.028], [0.741, 6.573, 9.521], [6.132, 10.405, 5.868], [3.072, 6.178, 5.626], [9.671, 8.653, 13.312], [4.128, 8.732, 6.096], [7.008, 7.414, 7.646], [8.808, 6.131, 6.122], [6.715, 4.896, 8.41], [2.352, 7.602, 7.692], [0.339, 7.256, 15.159], [8.712, 0.802, 5.47], [3.949, 9.024, 14.626], [2.51, 1.845, 7.781], [9.031, 1.056, 10.054], [7.339, 7.909, 12.381], [0.193, 4.294, 11.226], [8.664, 1.671, 24.456], [3.333, 6.574, 20.326], [8.774, 0.102, 20.14], [4.282, 8.542, 20.715], [5.828, 2.074, 16.448], [8.634, 3.421, 22.502], [5.188, 3.794, 18.777], [7.586, 4.819, 19.916], [0.979, 8.657, 24.53], [4.738, 1.588, 20.934], [5.693, 7.01, 14.551], [10.237, 3.476, 18.754], [4.788, 5.159, 22.986], [8.667, 8.663, 24.466], [8.631, 10.41, 22.51], [1.097, 1.553, 17.363], [5.908, 3.412, 22.69], [3.418, 1.663, 24.468], [8.636, 6.921, 22.5], [2.617, 2.069, 19.543], [0.664, 6.915, 22.701], [4.002, 3.371, 20.314], [1.101, 4.939, 16.918], [9.839, 5.243, 20.897], [3.419, 8.654, 24.456], [7.378, 6.912, 24.082], [2.654, 6.006, 14.932], [10.044, 5.167, 22.987], [6.328, 9.89, 14.08], [9.298, 7.488, 18.558], [7.372, 3.416, 24.082], [3.384, 6.892, 22.508], [8.574, 6.763, 20.372], [3.293, 0.224, 20.274], [10.044, 8.662, 22.999], [3.378, 10.416, 22.511], [3.379, 3.403, 22.502], [3.417, 5.15, 24.462], [10.044, 1.664, 22.994], [0.977, 1.665, 24.524], [0.974, 5.165, 24.52], [7.375, 10.414, 24.09], [8.125, 8.776, 17.355], [2.587, 4.665, 19.544], [0.656, 3.414, 22.704], [2.128, 10.41, 24.1], [6.228, 8.66, 24.514], [0.657, 10.412, 22.716], [9.07, 3.418, 20.265], [7.767, 2.27, 17.181], [6.223, 5.163, 24.512], [9.849, 1.618, 20.909], [8.664, 5.171, 24.453], [1.616, 3.392, 18.21], [5.636, 0.017, 15.841], [9.724, 10.102, 18.353], [7.988, 1.831, 19.167], [2.127, 6.906, 24.093], [5.455, 8.591, 19.009], [1.632, 9.004, 17.514], [4.787, 1.664, 22.992], [1.508, 7.033, 19.951], [6.225, 1.669, 24.515], [1.492, 9.976, 20.15], [9.587, 8.688, 20.804], [4.795, 8.658, 22.99], [0.573, 8.532, 19.247], [5.903, 10.413, 22.706], [1.678, 10.404, 15.089], [2.128, 3.41, 24.091], [5.91, 6.909, 22.691], [4.737, 5.21, 20.919], [5.577, 8.838, 16.9], [9.117, 2.26, 15.701], [4.634, 8.51, 11.632], [4.413, 6.785, 18.533], [8.646, 4.875, 12.754], [6.624, 7.014, 19.96], [9.378, 4.964, 15.197], [0.908, 5.421, 15.198], [6.668, 1.722, 11.001], [6.244, 5.367, 18.664], [4.382, 3.925, 13.856], [7.307, 5.725, 15.612], [4.331, 10.219, 18.706], [3.071, 3.232, 16.585], [7.058, 3.658, 14.615], [0.74, 10.414, 16.724], [5.707, 8.34, 13.254], [4.105, 7.108, 16.103], [4.6, 3.387, 15.679], [6.923, 6.843, 17.495], [9.691, 9.55, 15.876], [5.135, 5.066, 16.338], [7.444, 0.187, 16.747], [4.048, 1.075, 14.925], [7.284, 9.472, 19.204], [8.8, 3.395, 14.154]]}, "structure_after_r2SCAN": {"cell_angstrom": [10.5, 10.5, 30.0], "elements": "Si Si Si O Si O Si O O O O Si Si Si Si O O Si O Si Si O O Si O Si O O Si O O Si O Si O Si Si O Si Si Si O O O O O O O O Si O O O O Si O O O O O O O O O O O O O O O O O O Hf Hf O O O O O O O O O Hf O O O O O O O O Hf O O O Hf O Hf O O Hf O Hf Hf Hf O O O Hf O O Hf Hf O O Hf O O Hf Hf O O O Hf Hf O O Hf Hf O Hf O O O O Hf Hf O O Hf O O O O O O O O O Ta O Ta O Dy O O O Ta Ta Dy Ta O O O O O O Ta", "tags": "10111100011101110101110110100110100001000111000001010100100100000101011121111211211122212221211122121122112222222211222211212111121121211212122111111111111111111111111111", "positions_angstrom": [[4.245, 4.575, 12.376], [4.583, 10.281, 6.395], [4.451, 7.055, 10.836], [8.25, 7.566, 15.369], [9.636, 8.118, 14.754], [8.258, 3.765, 10.352], [7.96, 3.932, 8.781], [3.571, 0.845, 5.637], [2.392, 4.998, 7.899], [1.561, 2.072, 11.898], [5.775, 6.845, 9.933], [8.614, 8.77, 12.008], [2.43, 1.911, 6.154], [2.816, 1.096, 11.593], [5.314, 2.509, 10.756], [2.863, 0.659, 10.039], [4.439, 0.126, 7.998], [1.312, 3.641, 12.206], [9.932, 1.533, 7.654], [9.145, 4.762, 11.272], [8.169, 1.231, 11.412], [4.542, 6.183, 12.247], [4.771, 2.489, 9.176], [3.066, 10.237, 14.225], [5.321, 4.037, 11.273], [3.667, 1.329, 8.8], [3.191, 6.593, 9.965], [2.744, 3.464, 5.726], [8.448, 7.494, 6.952], [7.427, 4.107, 17.343], [2.761, 10.39, 12.647], [3.612, 7.319, 6.682], [0.795, 3.83, 13.759], [7.721, 10.218, 6.214], [0.664, 5.128, 6.033], [2.115, 6.365, 8.731], [6.062, 6.389, 8.421], [8.887, 2.103, 12.568], [2.249, 4.91, 6.274], [8.604, 1.15, 8.507], [9.87, 1.815, 6.05], [2.704, 4.406, 11.925], [9.53, 8.531, 10.692], [8.923, 6.139, 10.441], [9.361, 3.34, 5.712], [0.924, 1.578, 5.585], [7.606, 2.42, 8.322], [9.434, 7.773, 8.23], [8.337, 8.736, 5.912], [9.802, 7.272, 9.709], [4.711, 6.505, 7.56], [4.234, 1.843, 11.775], [7.852, 10.403, 7.826], [8.024, 10.248, 12.004], [9.651, 4.77, 6.456], [9.295, 4.494, 8.028], [0.748, 6.593, 9.524], [6.132, 10.405, 5.868], [3.072, 6.178, 5.626], [9.648, 8.564, 13.233], [4.128, 8.732, 6.096], [7.008, 7.414, 7.646], [8.808, 6.131, 6.122], [6.715, 4.896, 8.41], [2.352, 7.602, 7.692], [0.351, 7.119, 15.027], [8.712, 0.802, 5.47], [3.894, 8.835, 14.503], [2.51, 1.845, 7.781], [9.022, 1.018, 10.047], [7.291, 7.856, 12.329], [0.202, 4.27, 11.222], [8.699, 1.485, 24.315], [3.348, 6.388, 20.207], [8.798, -0.074, 20.027], [4.315, 8.379, 20.587], [5.819, 1.94, 16.395], [8.668, 3.236, 22.36], [5.203, 3.612, 18.643], [7.612, 4.645, 19.825], [1.014, 8.471, 24.388], [4.778, 1.406, 20.796], [5.706, 6.866, 14.515], [10.243, 3.273, 18.606], [4.823, 4.973, 22.844], [8.702, 8.477, 24.324], [8.666, 10.224, 22.368], [1.166, 1.393, 17.246], [5.943, 3.227, 22.548], [3.453, 1.478, 24.326], [8.671, 6.735, 22.359], [2.642, 1.893, 19.427], [0.698, 6.73, 22.559], [4.033, 3.184, 20.188], [1.142, 4.869, 16.906], [9.877, 5.06, 20.749], [3.454, 8.468, 24.315], [7.412, 6.726, 23.941], [2.664, 5.854, 14.845], [10.079, 4.981, 22.846], [6.293, 9.746, 14.091], [9.327, 7.33, 18.414], [7.407, 3.231, 23.941], [3.419, 6.707, 22.366], [8.611, 6.584, 20.241], [3.337, 0.044, 20.134], [10.079, 8.476, 22.857], [3.413, 10.23, 22.37], [3.414, 3.218, 22.361], [3.452, 4.964, 24.321], [10.079, 1.479, 22.853], [1.012, 1.479, 24.383], [1.009, 4.979, 24.378], [7.41, 10.228, 23.949], [8.146, 8.605, 17.242], [2.601, 4.488, 19.462], [0.691, 3.229, 22.562], [2.163, 10.225, 23.958], [6.263, 8.474, 24.372], [0.692, 10.226, 22.575], [9.094, 3.236, 20.137], [7.778, 2.109, 17.095], [6.258, 4.978, 24.37], [9.881, 1.44, 20.774], [8.699, 4.985, 24.311], [1.635, 3.234, 18.108], [5.602, -0.116, 15.851], [9.764, 9.951, 18.249], [7.99, 1.664, 19.07], [2.162, 6.721, 23.951], [5.491, 8.407, 18.896], [1.651, 8.833, 17.368], [4.822, 1.478, 22.85], [1.535, 6.859, 19.82], [6.26, 1.484, 24.374], [1.545, 9.788, 20.005], [9.634, 8.503, 20.668], [4.83, 8.472, 22.848], [0.614, 8.354, 19.107], [5.938, 10.228, 22.564], [1.633, 10.23, 14.972], [2.163, 3.225, 23.949], [5.944, 6.723, 22.55], [4.787, 5.034, 20.769], [5.58, 8.645, 16.798], [9.171, 2.079, 15.646], [4.612, 8.495, 11.589], [4.415, 6.62, 18.424], [8.659, 4.812, 12.782], [6.655, 6.839, 19.863], [9.412, 4.799, 15.213], [0.926, 5.298, 15.166], [6.676, 1.715, 11.004], [6.258, 5.194, 18.59], [4.426, 3.853, 13.807], [7.311, 5.569, 15.536], [4.385, 10.064, 18.556], [3.058, 3.113, 16.479], [7.101, 3.471, 14.589], [0.734, 10.263, 16.633], [5.647, 8.224, 13.237], [4.115, 6.944, 16.044], [4.614, 3.251, 15.611], [6.926, 6.678, 17.415], [9.678, 9.386, 15.796], [5.155, 4.918, 16.276], [7.437, 0.042, 16.68], [4.02, 0.897, 14.88], [7.312, 9.296, 19.094], [8.853, 3.258, 14.141]]}, "notes_on_the_results": {"known_limit": "Where our DFT code holds a lanthanide's 4f shell in the core, it uses pslibrary's PAW files with an added f projector. That projector was set by agreement with VASP, so a repeat in VASP isn't wholly independent. "}, "run_times": ["melt and quench of 2 cells with the learned potential PET-MAD, 64 runs (170 atoms): 2,599 to 6,915 s each on 4 vCPUs (AMD EPYC, Intel Xeon).", "r²SCAN relaxation in our DFT code, 128 runs (170 atoms): 125 to 1,267 s each on 16 vCPUs (AMD EPYC, Intel Xeon).", "HSE06 single point in our DFT code, 4 runs (170 atoms): 543 to 1,200 s each on 16 vCPUs (AMD EPYC, Intel Xeon)."]}